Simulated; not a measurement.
{"formula": "ScAgAu3", "space_group": "Cm", "property": "orbital make-up of the electronic states", "method": {"name": "r²SCAN, with Löwdin's projections of the states", "program": "our DFT code", "known_error": "In our tests on 61 crystals, our DFT code and VASP agreed within 0.05 eV on a centre and 1 point on a share nine times in ten, but another choice of orbitals often changes a share by 10 to 60% of itself, and typically moves a centre by 0.1 eV, or by 0.3 for an early metal's d and 0.7 for a metal's p."}, "notes": ["Our DFT code projects the states on free atoms' orbitals, made orthogonal by Löwdin's method, and our own script averages over energy, so counts and shares are approximate.", "A shell's centre is the mean energy of the middle 80% of its filled states, over all its element's atoms, and its marks are the means around their 10% and 90% points. Its count includes its share of the bonds, so a formally empty shell has one too.", "Energies are from the Fermi level, and states are counted down to −12 eV, or −17 for Sc 3d. A shell may have gaps between its marks, so its centre is a mean and needn't be a level. Weight in a distant band can pull a mark far out, and the centre too.", "Densities of states are of both spins, and are converged to about 5%, except beside narrow peaks and in dips. Those at the Fermi level are averaged over about 0.1 eV, so beside a steep edge they take in its tail.", "The d shell of Sc is wide enough to take in part of the neighbours' states, so its weight in the filled states and at the Fermi level can be too high.", "These states are calculated without spin–orbit coupling, which would split Au 5d."], "caution": "Some of these results are doubtful; see the notes after them.", "values": {"filled_shells": {"Sc 3d": {"electrons_per_atom": 1.9, "centre_eV": -2.68, "lower_mark_eV": -6.3, "upper_mark_eV": -0.3}, "Ag 4d": {"electrons_per_atom": 9.8, "centre_eV": -4.98, "lower_mark_eV": -6.4, "upper_mark_eV": -3.4}, "Au 5d": {"electrons_per_atom": 9.7, "centre_eV": -4.74, "lower_mark_eV": -6.4, "upper_mark_eV": -3.1}}, "states_at_the_fermi_level_per_eV_per_atom": 0.29, "mean_states_per_eV_per_atom_in_ranges_from_the_fermi_level": {"−1.5 to 0 eV": 0.33, "−0.3 to 0 eV": 0.33, "0 to 0.3 eV": 0.24, "0 to 1.5 eV": 0.4}, "shares_at_the_fermi_level_percent": {"Sc 3d": 45, "Au 5d": 9, "Ag 4d": 2, "the rest": 43}, "states_at_the_fermi_level_per_eV_per_atom_of_its_element": {"Sc 3d": 0.67, "Ag 4d": 0.031, "Au 5d": 0.046}}, "structure": {"cell": {"a": 9.269, "b": 4.068, "c": 6.56, "beta": 134.29}, "sites": [["Sc", "2a", 0, 0, 0], ["Ag", "2a", 0.1892, 0, 0.5937], ["Au", "2a", 0.3923, 0, 0.1875], ["Au", "2a", 0.593, 0, 0.7989], ["Au", "2a", 0.7911, 0, 0.4007]], "relaxed_in": "r²SCAN", "starting_structure": "a calculated one from the Open Quantum Materials Database"}, "ground_state": {"method": "r²SCAN", "program": "our DFT code", "energy_above_hull_meV_per_atom": 35, "magnetic_order": "none"}, "notes_on_the_results": {"notes": ["Within 1.5 eV of the Fermi level the density of states, per eV and atom and averaged over about 0.1 eV, is highest (0.89) at +1.30 eV. Within 1.5 eV of the Fermi level it is lowest (0.17) at +0.70 eV.", "The rest of the states lies in shells that aren't named, such as most elements' outer s, or in no orbital, as between the atoms. At the Fermi level it is so large that the named shells are a poor description. Most metals' empty p shells aren't projected on, so their neighbours' counts and shares take in part of that weight."]}, "run_times": {"this_property": ["Our DFT code, r²SCAN single point with density of states (5 atoms, 10×10×10 k-mesh, 19×19×19 k-mesh for the density of states): 74 s on 16 vCPUs (AMD EPYC)."]}}